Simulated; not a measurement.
{"step": "MoO2Cl2* + SiH3* → MoO2Cl* + SiH3Cl*", "face": "hexagonal MoSi₂(10-11)", "about": "Part of a network of reactions for the thermal atomic layer deposition of MoSi2 on itself. The slab was cut from the crystal at rev-vdW-DF2's lattice (a = 4.612, c = 6.600 Å), and is 6.8 Å thick, with its lowest 45% of atoms held and Si outermost. In rev-vdW-DF2 it had the lowest surface energy, by only 0.7%, of 24 endings of 6 low-index faces that aren't polar, each in its smallest cell, at chemical potentials midway between those of the film's equilibria with its two neighbouring solids. In rev-vdW-DF2's tests of this slab with Cl, CO and an adatom, a finer k-mesh than the energies' moved an energy of adsorption by up to 0.02 eV (1.5%), a wider cell (where the site was the same) by 0.02 eV (1.3%), and more held layers by 0.03 eV (2.0%), where the percentages are of those energies' mean size. The solid MoSi2 of a cycle's reactions is the usual form, against which this one's static energy is +0.028 eV an atom in rev-vdW-DF2. The film is taken to be this form of the crystal, though it may grow in another, or be amorphous.", "method": "Plane-wave PAW DFT in our DFT code. rev-vdW-DF2 made the structures and vibrations, from starts that learned potentials proposed, and r²SCAN+rVV10, optB88-vdW and RPBE are single points on those structures. optB88-vdW is close kin to rev-vdW-DF2, so their agreement shows little, and RPBE has no dispersion, so it binds large fragments too weakly. A star marks what is adsorbed. Each fragment is alone in its cell on a clean face, where a film that grows is crowded and rough. Energies are electronic, with no zero-point energy unless they say so. The slab is Mo18Si42, with its lowest 27 atoms held, in a cell of 1.07 nm² by 25 Å, with a dipole correction. Its k-mesh is 2×2 shifted for structures and 3×3 for energies, which are extrapolated from a Gaussian smearing of 0.2 eV. Each energy had a search for lower electronic states. rev-vdW-DF2's also tested for a magnet, and the other methods have spin only where it found one. Wavenumbers are with the slab held still, so by the reduced mass the stretch of a bond to one of its atoms is too low, by up to about half where that atom is much the lighter. Reactants and products are each at their lowest found, and apart, from runs that aren't among those timed here. For a metal complex that any cycle doses, a whole silane, H2, O2, O3 and N2O, that is only among the forms in which it lands from the gas. Atoms count as bonded within 1.22 times the sum of their covalent radii plus 0.1 Å, and hollows of different stacking aren't told apart.", "search": "The learned potential PET-MAD began 36 scans and 80 guesses with the bonds half made, and refined the lowest, which it also tried at 24 other places. Another learned potential climbed from 32 copies of the lowest tops. DFT tried 3 of the lowest paths, and a lower one may exist. Moves between sites and conformers are taken to be faster than the step. One calculator jumped between all these structures, which is the likely cause of any warning on its trajectory's energy.", "known_errors": ["Against 15 barriers of small molecules on Ru, Rh, Ir and NiAl, derived from measurements (three are those of functionals that match molecular beams, one of them RPBE), the mean absolute error was 0.41 eV (46% of the mean size) in rev-vdW-DF2, 0.50 (55%) in r²SCAN+rVV10, 0.35 (39%) in optB88-vdW and 0.16 (18%) in RPBE. On average rev-vdW-DF2 put the 7 from the gas 0.56 eV (77%) too low, the 5 splittings on the surface 0.29 eV (31%) too low and the 3 recombinations 0.28 eV (22%) too high. In rev-vdW-DF2, 29 differences between them of over 0.2 eV (0.87 on average) were 58% off, and 86% had the right sign. So rev-vdW-DF2 missed our pass mark (0.2 eV and 25%, with differences under 50% off and 85% right in sign). RPBE met it. Trends between faces are barely tested. No measured case had a halogen, a precursor or a large ligand, or was on Mo or a silicide.", "In all 26 whole reactions that were checked against tabulated enthalpies (of metal halides, carbonyls and RuO₄), all four methods put the way from the gaseous precursor to the film too far uphill, by a mean 1.6 to 1.9 eV a molecule (47% to 57% of the mean size). Their spread doesn't show this error, and how it's shared among the steps is unknown.", "A random 162 steps were searched again on PET-MAD alone, about three times as hard and from another seed. In rev-vdW-DF2 its top was over 0.1 eV lower (about 14% of a typical barrier) in 24, and that much higher in 11. Only 10 of the lower ones were converged saddles that lead to the products, and those were at most 0.5 eV lower.", "As a test of the program alone, VASP made r²SCAN+rVV10 single points on the same structures for 1099 steps of smaller fragments without spin. Its barriers differed from our DFT code's by a mean 0.004 eV (0.6% of their mean size), and by at most 0.03."], "outcome": "The top is a saddle that was converged on DFT's forces, with a negative curvature along its mode. DFT relaxations from its two sides gave the structures before and after it. Those could stop at 0.05 eV/Å, so either may be a shelf and no true minimum.", "reaction_energy_eV": {"rev-vdW-DF2": 0.52, "r²SCAN+rVV10": 0.74, "optB88-vdW": 0.36, "RPBE": 0.12, "range": "0.62 eV, 143% of their mean size (0.38 eV without RPBE)", "signs": "agree"}, "in_rev-vdW-DF2": {"apart": {"MoO2Cl2*": "Mo to 2 Mo and 3 Si; Cl to 1 Si; O to 1 Mo and 1 Si; O to 1 Si", "SiH3*": "Si to 1 Mo and 1 Si; H to 1 Mo", "MoO2Cl*": "Mo to 2 Mo and 3 Si; O to 1 Si; O to 1 Mo and 1 Si", "SiH3Cl*": "no bond to the slab"}, "along_the_path": {"before": {"eV_against_the_top_on_the_structures_mesh": -0.68, "parting_Mo1–Cl3_Å": 2.44, "forming_Cl3–Si6_Å": 4.56, "bonded": "Mo to 2 Mo and 1 Si; Cl to 1 Si; O to 1 Mo and 1 Si (×2); Si to 1 Si"}, "top": {"eV_against_the_top_on_the_structures_mesh": 0.0, "parting_Mo1–Cl3_Å": 2.46, "forming_Cl3–Si6_Å": 2.96, "bonded": "Mo to 2 Mo and 2 Si; O to 1 Mo and 1 Si (×2); Si to 1 Si; H to 1 Si"}, "after": {"eV_against_the_top_on_the_structures_mesh": -1.0, "parting_Mo1–Cl3_Å": 4.61, "forming_Cl3–Si6_Å": 2.08, "bonded": "Mo to 2 Mo and 2 Si; O to 1 Mo and 1 Si (×2); Si to 1 Si; H to 1 Si"}}, "at_the_top": {"bonds_to_the_slab_Å": {"Mo1–Si(s)": [2.4, 2.79], "Mo1–Mo(s)": [2.76, 2.85], "O4–Si(s)": [1.71], "O4–Mo(s)": [2.16], "O5–Si(s)": [1.69], "O5–Mo(s)": [2.12], "Si6–Si(s)": [2.34], "H9–Si(s)": [1.78]}, "own_bonds_Å": {"Mo1–Cl2": 2.37, "Mo1–Cl3": 2.46, "Mo1–O4": 2.06, "Mo1–O5": 2.03, "Si6–H7": 1.48, "Si6–H8": 1.49, "Si6–H9": 1.62}, "bader_charge_e": -2.33, "bader_charges_e": {"Mo1": 1.31, "Cl2": -0.52, "Cl3": -0.56, "O4": -1.34, "O5": -1.38, "Si6": 2.02, "H7": -0.61, "H8": -0.61, "H9": -0.64}, "work_function_eV": {"clean": 5.07, "with_it": 5.43}, "d_band_centre_of_the_bonded_atoms_when_clean_eV": -0.19, "largest_move_of_a_slab_atom_Å": 0.71, "wavenumbers_cm-1": "136i 47 61 66 118 139 152 181 203 265 283 299 330 342 376 398 454 506 589 650 676 736 873 1166 1394 2142 2197"}}, "notes": ["SiH3Cl* is taken as it lands from the gas, with no full bond from its Si to the slab. A form with one may be much lower, and may be the one in which it lands on another face.", "Past the top further bonds part, to give MoO2Cl* + SiH2Cl* + H*, so the path doesn't end at the equation's products, and any backward rate follows only from detailed balance."], "run_times": ["a search for a fragment's poses with the learned potential PET-MAD (65 atoms): 1,465 s on 16 vCPUs (Intel Xeon).", "a search for a step's saddles with the learned potential PET-MAD (69 atoms): 3,332 s on 16 vCPUs (Intel Xeon).", "rev-vdW-DF2 search for a saddle and its ends in our DFT code, with the learned potential PET-MAD choosing the steps, 2 runs (69 atoms): 556 to 649 s each on 16 vCPUs (AMD EPYC, Intel Xeon).", "rev-vdW-DF2 relaxation of a slab in our DFT code (60 atoms): 35 s on 16 vCPUs (Intel Xeon).", "rev-vdW-DF2 single point on a slab in our DFT code, with a search for lower electronic states, 3 runs (60 to 69 atoms): 21 to 244 s each on 16 vCPUs (AMD EPYC, Intel Xeon).", "r²SCAN+rVV10 single point on a slab in our DFT code, with a search for lower electronic states, 2 runs (60 to 69 atoms): 94 to 157 s each on 16 vCPUs (Intel Xeon).", "optB88-vdW single point on a slab in our DFT code, with a search for lower electronic states, 2 runs (60 to 69 atoms): 35 to 38 s each on 16 vCPUs (AMD EPYC, Intel Xeon).", "RPBE single point on a slab in our DFT code, with a search for lower electronic states, 2 runs (60 to 69 atoms): 30 to 33 s each on 16 vCPUs (AMD EPYC, Intel Xeon).", "searches for saddles and their ends with a learned potential, and not DFT (69 atoms): 26 s on one shared H100.", "rev-vdW-DF2 force constants of an adsorbate by finite differences in our DFT code, 2 runs (69 atoms): 877 to 950 s each on 16 vCPUs (Intel Xeon)."]}